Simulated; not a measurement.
{"formula": "MgGeP2", "space_group": "P-4m2", "property": "second-order optical susceptibility", "method": {"name": "r²SCAN perturbation theory to third order, for the electrons at low frequency with the ions held", "program": "The DFT code, with our own scripts for the figures over directions", "known_error": "The error of these figures isn't known, since our tests against measurement counted no such run."}, "notes": ["The response has local fields but no excitons, and keeps r²SCAN's own gap, which is about 0.6 eV on its k-mesh, though a mesh can miss the band edges."], "caution": "Some of these results are doubtful; see the notes after them.", "values": {"powder_d_pm_per_V": null, "largest_d_with_pump_and_harmonic_polarised_alike_pm_per_V": null}, "structure": {"cell": {"a": 3.85, "c": 5.927}, "sites": [["Mg", "1a", 0, 0, 0], ["Ge", "1c", 0.5, 0.5, 0.5], ["P", "2g", 0, 0.5, 0.2693]], "relaxed_in": "r²SCAN", "starting_structure": "a calculated one from the Materials Project"}, "ground_state": {"method": "r²SCAN", "program": "dft", "energy_above_hull_meV_per_atom": 72, "magnetic_order": "none"}, "notes_on_the_results": {"notes": ["This run failed a check, so its figures are only in these notes, as calculated, and aren't given as values. In r²SCAN the least direct gap is only 0.59 eV, under our limit of 0.7 eV, below which a response of third order depends strongly on the gap, and may not be converged.", "d = χ⁽²⁾/2 in pm/V, with x, y and z along a, b and c: d₃₁ = +2.43, and symmetry gives the rest.", "Kurtz and Perry's root mean square over orientations, as for a powder, is 2.06 pm/V. With the pump and its harmonic polarised alike, d reaches 2.81 pm/V, at θ = 55° from z and φ = 0° from x.", "The electrons' refractive index at low frequency is 3.032 for light polarised across c and 2.877 along it. Miller's ratio, the powder's d over the cube of the mean susceptibility of 7.89, is 0.004 pm/V. The run bounds its own numerical error at 0.01 pm/V in an entry of d.", "The remaining notes are on the crystal's structure and ground state.", "Another structure of this formula, one from the Materials Project in space group I-42d, lies 68 meV per atom below the crystal.", "At its size, the gap in r²SCAN is typically 20 to 40% too narrow, by our tests, and can be under half the real one."]}, "run_times": {"this_property": ["r²SCAN DFPT Raman tensors and χ⁽²⁾ with their ground state (4 atoms, 144 k-points, 1,372-point k-mesh for the density and further k-points of its own for the field's response): 6.1 min on 16 vCPUs (AMD EPYC)."]}}